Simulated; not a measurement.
{"formula": "Li2CuBr2Cl", "space_group": "Cmc2_1", "property": "band gap", "method": {"name": "HSE06, without phonons or spin–orbit coupling, but for the values that name the coupling", "program": "dft"}, "notes": ["The remaining notes are on the crystal's structure and ground state.", "r²SCAN binds monovalent Cu in halides too weakly against divalent Cu and the metal, by 0.3 to 0.5 eV for each Cu atom in our tests against measurement. So it makes the real CuCl, CuBr and CuI unstable, and halides with less Cu too stable."], "structure": {"cell": {"a": 12.16, "b": 6.915, "c": 6.491}, "sites": [["Li", "8b", 0.1581, 0.1782, 0], ["Cu", "4a", 0, 0.345, 0.4737], ["Br", "8b", 0.1616, 0.1726, 0.6104], ["Cl", "4a", 0, 0.3449, 0.1172]], "relaxed_in": "r²SCAN", "starting_structure": "a calculated one from the Alexandria database"}, "values": {"band_gap_eV": 4.09, "gap_type": "direct", "valence_top_at": "Γ", "conduction_bottom_at": "Γ", "least_direct_gap_eV": 4.09, "band_gap_with_spin_orbit_eV": 4.03}, "ground_state": {"method": "r²SCAN", "program": "dft", "energy_above_hull_meV_per_atom": 40, "band_gap_eV": 2.71, "magnetic_order": "none"}, "notes_on_the_results": {"notes": ["The gap with spin–orbit coupling is HSE06's, less the 0.06 eV that the coupling takes from the gap in r²SCAN on this structure."], "on_the_method": {"known_error": "In our tests on ten ionic halides to which it gave 4 to 6 eV, HSE06 was 1.1 to 2.6 eV narrower than the measured band gap."}}, "run_times": {"this_property": ["HSE06 single point with band energies (12 atoms, 36 k-points, bands at 4 k-points): 21 s on 16 vCPUs (Intel Xeon).", "r²SCAN+SOC single point with band energies (12 atoms, 36 k-points, with a search for the band edges over many further k-points): 37 s on 16 vCPUs (Intel Xeon).", "Together these used 15 vCPU-minutes.", "Of these, the runs added for a study of the band edges with spin–orbit coupling (methods run: r²SCAN+SOC) used 9.9 vCPU-minutes.", "A calculation may also rest on runs that weren't added for it."]}}